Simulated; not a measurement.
{"formula": "Na2BaCuF8", "space_group": "P-1", "property": "effective masses", "method": {"name": "r²SCAN without spin–orbit coupling or phonons, as the bare bands' conductivity masses, averaged over each edge's carriers at 300 K", "program": "The DFT code and BoltzTraP2 26.3.1"}, "notes": ["A carrier's mass is the harmonic mean over directions.", "The distance to the next band is the least at one k-point, among the states within 0.1 eV of the edge.", "The moments are held in their order, which a real crystal may have lost at 300 K. Another order, even of nearly the same energy, can halve or double a heavy mass.", "Values are capped at 50 mₑ. A heavier mass is only rough, and the interpolation's noise can make it far too light.", "The remaining notes are on the crystal's structure and ground state.", "r²SCAN can choose the wrong magnetic order, or give one to a crystal that really has none."], "caution": "Some of these results are doubtful; see the notes after them.", "structure": {"cell": {"a": 4.562, "b": 5.36, "c": 6.716, "alpha": 88.35, "beta": 72.64, "gamma": 83}, "sites": [["Na", "2i", 0.324, 0.5326, 0.3289], ["Ba", "1a", 0, 0, 0], ["Cu", "1f", 0.5, 0, 0.5], ["F", "2i", 0.1731, 0.2535, 0.6151], ["F", "2i", 0.2838, 0.492, 0.0041], ["F", "2i", 0.2617, 0.7471, 0.6303], ["F", "2i", 0.3964, 0.9765, 0.245]], "relaxed_in": "r²SCAN", "starting_structure": "a calculated one from the Alexandria database"}, "values": {"electron_mass_mₑ": 11, "electron_masses_by_direction_mₑ": {"along a": 3.9, "at 3° from the normal to the ac plane": "over 50", "at 2° from the normal to the ab plane": "over 50"}, "electron_density_of_states_mass_mₑ": 18, "effective_density_of_conduction_states_at_300_K_per_cm3": 1.9e+21, "distance_to_the_next_conduction_band_of_its_spin_eV": 0.58, "hole_mass_mₑ": "over 50", "hole_masses_by_direction_mₑ": {"at 24° from [1−1−1]": "over 50", "at 11° from [01−1]": "over 50", "at 13° from [111]": "over 50"}, "hole_density_of_states_mass_mₑ": 31, "effective_density_of_valence_states_at_300_K_per_cm3": 4.2e+21, "distance_to_the_next_valence_band_of_its_spin_eV": 0.23}, "ground_state": {"method": "r²SCAN", "program": "dft", "energy_above_hull_meV_per_atom": 17, "magnetic_order": "antiferromagnetic"}, "notes_on_the_results": {"notes": ["Electrons: 3.89 mₑ along a, 67 at 3° from the normal to the ac plane and 1100 at 2° from the normal to the ab plane, with a harmonic mean of 11.0. Their density-of-states mass, with all bands and valleys, is 18.0 mₑ. At the edge's own wavevector, the next band of its spin lies 0.77 eV higher. Among the states within 0.1 eV of the edge, that vertical distance falls to about 0.58 eV.", "Holes: 170 mₑ at 24° from [1−1−1], 310 at 11° from [01−1] and 980 at 13° from [111], with a harmonic mean of 290. Their density-of-states mass, with all bands and valleys, is 30.6 mₑ. At the edge's own wavevector, the next band of its spin lies 0.24 eV lower. Among the states within 0.1 eV of the edge, that vertical distance falls to about 0.23 eV.", "The gap of these bands, 1.29 eV, is well under HSE06's, 3.57, but HSE06 can overstate the gaps of such compounds, so either may be the nearer.", "The magnetic cell is twice as large as the crystal's primitive cell. That folds the bands, so the next band can be the same one, brought from another wavevector.", "The remaining notes are on the crystal's structure and ground state.", "A non-collinear magnetic order, of which none was calculated, is likely to be lower.", "Without a U, the gap in r²SCAN of a compound with moments on an open d shell can be several times too narrow."], "on_the_method": {"known_error": "We have no test on magnets or on bands as narrow as its electrons' and holes', whose masses depend strongly on the functional, and whose real carriers often hop as small polarons."}}, "run_times": {"this_property": ["r²SCAN single point with band energies, 5 runs (24 atoms, 140 k-points, spin-polarised): from 40 s (bands at 1 k-point) to 3.0 min (bands at 320 k-points) on 16 vCPUs (Intel Xeon), summing to 8.5 min.", "BoltzTraP2, band interpolation and Boltzmann transport (24 atoms, 6 bands, 357 irreducible k-points): 3 s on 4 vCPUs (AMD EPYC).", "Together these used 2.3 vCPU-hours."]}}